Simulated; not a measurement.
{"formula": "CaAg2MgF6", "space_group": "P2_1/c", "property": "band gap under pressure", "method": {"name": "r²SCAN, from cells of slightly less and more volume with the shape and atoms relaxed, at 0 K", "program": "dft", "known_error": "In our tests of r²SCAN on nine mostly stiff crystals without moments, the gap's dE/d ln V was on average 1.0 eV from the measured one and its dE/dP 7 meV per GPa, though a soft crystal's error per GPa can be many times that."}, "notes": ["The remaining notes are on the crystal's structure and ground state.", "r²SCAN puts Cu's and Ag's filled d levels too high, so such a compound's gap is typically 1 to 2 eV too narrow, and can close."], "caution": "Some of these results are doubtful; see the notes after them.", "values": {"gap_slope_with_pressure_meV_per_GPa": 6.5, "gap_slope_with_log_volume_eV": -0.53, "least_direct_gap_slope_with_log_volume_eV": -0.65, "hydrostatic_bulk_modulus_GPa": 81.8}, "structure": {"cell": {"a": 5.703, "b": 5.812, "c": 9.879, "beta": 124.78}, "sites": [["Ag", "4e", 0.2645, 0.0446, 0.7503], ["Ca", "2a", 0, 0, 0], ["Mg", "2d", 0.5, 0, 0.5], ["F", "4e", 0.1645, 0.0345, 0.2668], ["F", "4e", 0.2759, 0.6937, 0.0524], ["F", "4e", 0.3682, 0.2223, 0.0569]], "relaxed_in": "r²SCAN", "starting_structure": "a calculated one from the Alexandria database"}, "ground_state": {"method": "r²SCAN", "program": "dft", "energy_above_hull_meV_per_atom": 37, "band_gap_eV": 2.78, "magnetic_order": "none"}, "notes_on_the_results": {"notes": ["With 2% less and more volume (steps of 0.02 in ln V), and the shape and atoms relaxed, the pressure changes by +1.71 and −1.56 GPa, which is a bulk modulus of 81.8 GPa. Each 1% of volume changes a by 0.30%, b by 0.35% and c by 0.33%, and the angles too.", "The r²SCAN gap changes by +12 meV when squeezed and by −10 meV when stretched, so dE/d ln V is −0.53 eV and dE/dP is 6.5 meV per GPa.", "The least direct gap changes by +14 meV when squeezed and by −12 meV when stretched, so its dE/d ln V is −0.65 eV and its dE/dP is 8.0 meV per GPa.", "A slope of under 1 eV in the volume is within the method's error, so even its sign is unsure."]}, "run_times": {"this_property": ["r²SCAN relaxation in a fixed cell, 7 runs (20 atoms, 150 k-points): from 16 s (3 steps) to 26 s (4 steps) on 16 vCPUs (AMD EPYC), summing to 2.3 min.", "r²SCAN single point with band energies, 3 runs (20 atoms, 36 k-points, bands at 59 k-points): 9 to 13 s each on 16 vCPUs (AMD EPYC), summing to 33 s.", "Together these used 45 vCPU-minutes."]}}